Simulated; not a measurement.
{"formula": "CaTiSiO5", "space_group": "C2/c", "property": "the elastic constants, and the bulk, shear and Young's moduli, in a hybrid", "method": {"name": "small strains in a hybrid, starting from the crystal as relaxed in r²SCANh", "program": "dft", "run_in": "r²SCANh", "as_run": ["The DFT code strained the relaxed crystal in r²SCANh. Its stresses are corrected for a coarse k-mesh by runs of r²SCAN."], "by_quantity": ["bulk modulus: r²SCANh, Hill's mean"], "in_general": "The crystal is strained slightly along each independent direction, in the hybrid that relaxed it and its own magnetic order. Each cell's atoms are relaxed on a coarse k-mesh, and r²SCAN's change of stress on a fine one corrects for that, except in a magnetic or correlated insulator, or where a strain nearly closes r²SCAN's gap. The moduli are Hill's means at 0 K. The DFT code relaxes the crystal and each strained cell's atoms, and gives the stresses. Our own scripts combine them and fit the constants."}, "notes": ["The DFT code strained the relaxed crystal in r²SCANh. Its stresses are corrected for a coarse k-mesh by runs of r²SCAN."], "structure": {"cell": {"a": 6.562, "b": 8.677, "c": 7.021, "beta": 113.82}, "sites": [["Ca", "4e", 0, 0.3295, 0.25], ["Ti", "4a", 0, 0, 0], ["Si", "4e", 0, 0.681, 0.25], ["O", "4e", 0, 0.0699, 0.25], ["O", "8f", 0.1006, 0.2124, 0.6166], ["O", "8f", 0.1855, 0.4352, 0.9097]], "relaxed_in": "r²SCANh", "starting_structure": "a calculated one from the Materials Project"}, "values": {"bulk_modulus_in_GPa": 140, "shear_modulus_in_GPa": 78, "Young's_modulus_in_GPa": 197}, "notes_on_the_results": {"notes": ["Elastic constants in GPa (atoms relaxed under strains of about 1%, x along a and y in the plane of a and b): C₁₁ = 213, C₁₂ = 82.5, C₁₃ = 67.3, C₂₂ = 341, C₂₃ = 94.0, C₃₃ = 265, C₄₄ = 55.5, C₅₅ = 109, C₆₆ = 74.7, C₁₅ = 48.6, C₂₅ = 8.4, C₃₅ = −18.4, C₄₆ = 26.1.", "A polycrystal, by Hill's mean: bulk modulus 140 GPa, shear modulus 77.9 GPa, Young's modulus 197 GPa, Poisson's ratio 0.27.", "Held at the hybrid's lattice and not its own, and with its atoms relaxed, r²SCAN gives a bulk modulus of 140 GPa and a shear modulus of 74.7 GPa."]}, "run_times": {"this_calculation": ["r²SCAN relaxation in a fixed cell for the elastic constants, 9 runs (16 atoms, 96 k-points): from 6 s to 26 s (both of those: 4 steps) on 16 vCPUs, summing to 2.0 min.", "r²SCANh relaxation in a fixed cell for the elastic constants, 8 runs (16 atoms, 3×3×3 k-mesh): from 9 s to 17 s (both of those: 3 steps) on 16 vCPUs (AMD EPYC), summing to 1.7 min.", "r²SCAN single point for the elastic constants, 16 runs (16 atoms): from 7 s (3×3×3 k-mesh) to 22 s (96 k-points) on 4 vCPUs (Intel Xeon), summing to 3.4 min.", "Together these used 73 vCPU-minutes."]}}